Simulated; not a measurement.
{"step": "SiFI3* → SiI3* + F*", "face": "IrSi(011)", "about": "Part of a network of reactions for the thermal atomic layer deposition of IrSi on itself. The slab was cut from the crystal at rev-vdW-DF2's lattice (a = 5.556, b = 3.295, c = 6.265 Å), and is 7.4 Å thick, with its lowest 50% of atoms held and Si outermost. In rev-vdW-DF2 it had the lowest surface energy, by only 1 to 3%, of 38 endings of 9 low-index faces that aren't polar, each in its smallest cell, at chemical potentials midway between those of the film's equilibria with its two neighbouring solids. In rev-vdW-DF2's tests of this slab with Cl, CO and an adatom, a finer k-mesh than the energies' moved an energy of adsorption by up to 0.03 eV (1.6%), and more held layers by 0.07 eV (4.1%), where the percentages are of those energies' mean size.", "method": "Plane-wave PAW DFT in our DFT code. rev-vdW-DF2 made the structures and vibrations, from starts that learned potentials proposed, and r²SCAN+rVV10, optB88-vdW and RPBE are single points on those structures. optB88-vdW is close kin to rev-vdW-DF2, so their agreement shows little, and RPBE has no dispersion, so it binds large fragments too weakly. A star marks what is adsorbed. Each fragment is alone in its cell on a clean face, where a film that grows is crowded and rough. Energies are electronic, with no zero-point energy unless they say so. The slab is Ir48Si48, with its lowest 48 atoms held, in a cell of 1.57 nm² by 25 Å, with a dipole correction. Its k-mesh is 2×2 shifted for structures and 2×2 shifted for energies, which are extrapolated from a Gaussian smearing of 0.2 eV. Each energy had a search for lower electronic states. rev-vdW-DF2's also tested for a magnet, and the other methods have spin only where it found one. Wavenumbers are with the slab held still, so by the reduced mass the stretch of a bond to one of its atoms is too low, by up to about half where that atom is much the lighter. Reactants and products are each at their lowest found, and apart, from runs that aren't among those timed here. For a metal complex that any cycle doses, a whole silane, H2, O2, O3 and N2O, that is only among the forms in which it lands from the gas. Free molecules and solids were relaxed in rev-vdW-DF2 too, in cells and meshes of their own, and each method has one cutoff for them and the slab. Atoms count as bonded within 1.22 times the sum of their covalent radii plus 0.1 Å, and hollows of different stacking aren't told apart.", "search": "The learned potential PET-MAD began 36 scans and 80 guesses with the bonds half made, and refined the lowest. Another learned potential climbed from 32 copies of the lowest tops. DFT tried 3 of the lowest paths, and a lower one may exist. Moves between sites and conformers are taken to be faster than the step. One calculator jumped between all these structures, which is the likely cause of any warning on its trajectory's energy.", "known_errors": ["Against 15 barriers of small molecules on Ru, Rh, Ir and NiAl, derived from measurements (three are those of functionals that match molecular beams, one of them RPBE), the mean absolute error was 0.41 eV (46% of the mean size) in rev-vdW-DF2, 0.50 (55%) in r²SCAN+rVV10, 0.35 (39%) in optB88-vdW and 0.16 (18%) in RPBE. On average rev-vdW-DF2 put the 7 from the gas 0.56 eV (77%) too low, the 5 splittings on the surface 0.29 eV (31%) too low and the 3 recombinations 0.28 eV (22%) too high. In rev-vdW-DF2, 29 differences between them of over 0.2 eV (0.87 on average) were 58% off, and 86% had the right sign. So rev-vdW-DF2 missed our pass mark (0.2 eV and 25%, with differences under 50% off and 85% right in sign). RPBE met it. Trends between faces are barely tested. No measured case had a halogen, a precursor or a large ligand, or was on Mo or a silicide.", "A random 162 steps were searched again on PET-MAD alone, about three times as hard and from another seed. In rev-vdW-DF2 its top was over 0.1 eV lower (about 14% of a typical barrier) in 24, and that much higher in 11. Only 10 of the lower ones were converged saddles that lead to the products, and those were at most 0.5 eV lower.", "As a test of the program alone, VASP made r²SCAN+rVV10 single points on the same structures for 1099 steps of smaller fragments without spin. Its barriers differed from our DFT code's by a mean 0.004 eV (0.6% of their mean size), and by at most 0.03."], "outcome": "On the lowest proposed path DFT couldn't converge this step's saddle, so the barrier is only an estimate, which may be too high or too low. The top is no stationary point: DFT relaxed it with its reacting coordinates held where PET-MAD's path was highest, and with springs on any other bond within the adsorbate that was about to part. Its distances from the slab were held too, as a first relaxation slid away from that point or was otherwise unsound. ", "reaction_energy_eV": {"rev-vdW-DF2": -1.72, "r²SCAN+rVV10": -1.94, "optB88-vdW": -1.59, "RPBE": -1.56, "range": "0.38 eV, 22% of their mean size (0.35 eV without RPBE)", "signs": "agree"}, "in_rev-vdW-DF2": {"apart": {"SiFI3*": "I to 1 Ir", "F*": "F to 1 Si", "SiI3*": "I to 1 Si (×2); Si to 1 Ir"}, "at_the_top": {"bonds_to_the_slab_Å": {"I3–Si(s)": [2.62], "I4–Si(s)": [2.63], "I5–Ir(s)": [2.74, 2.85], "I5–Si(s)": [2.93]}, "own_bonds_Å": {"F1–Si2": 1.63, "Si2–I3": 2.8, "Si2–I4": 2.81, "Si2–I5": 3.0}, "bader_charge_e": -0.45, "bader_charges_e": {"F1": -0.86, "Si2": 1.22, "I3": -0.35, "I4": -0.34, "I5": -0.11}, "work_function_eV": {"clean": 4.95, "with_it": 4.9}, "d_band_centre_of_the_bonded_atoms_when_clean_eV": -2.11, "largest_move_of_a_slab_atom_Å": 0.23, "wavenumbers_cm-1": "51i 6 20 28 38 47 62 92 100 105 115 116 238 250 756"}}, "notes": ["SiFI3* is taken as it lands from the gas, with no full bond from its Si to the slab. A form with one may be much lower, and may be the one in which it lands on another face.", "In RPBE the reactant lies above the free molecule at this structure, so that method's rates here mean little."], "run_times": ["a search for a fragment's poses with the learned potential PET-MAD (101 atoms): 608 s on 16 vCPUs (Intel Xeon).", "a search for a step's saddles with the learned potential PET-MAD (101 atoms): 5,559 s on 16 vCPUs (Intel Xeon).", "rev-vdW-DF2 search for a saddle and its ends in our DFT code, with the learned potential PET-MAD choosing the steps (101 atoms): 1,301 s on 16 vCPUs (AMD EPYC).", "rev-vdW-DF2 relaxation of a slab in our DFT code (96 atoms): 55 s on 16 vCPUs (AMD EPYC).", "rev-vdW-DF2 single point on a slab in our DFT code, with a search for lower electronic states, 3 runs (96 to 101 atoms): 29 to 407 s each on 16 vCPUs (AMD EPYC, Intel Xeon).", "r²SCAN+rVV10 single point on a slab in our DFT code, with a search for lower electronic states, 2 runs (96 to 101 atoms): 116 to 250 s each on 16 vCPUs (AMD EPYC, Intel Xeon).", "optB88-vdW single point on a slab in our DFT code, with a search for lower electronic states, 2 runs (96 to 101 atoms): 31 to 54 s each on 16 vCPUs (AMD EPYC).", "RPBE single point on a slab in our DFT code, with a search for lower electronic states, 2 runs (96 to 101 atoms): 21 to 35 s each on 16 vCPUs (AMD EPYC).", "searches for saddles and their ends with a learned potential, and not DFT (101 atoms): 21 s on one shared H100.", "rev-vdW-DF2 relaxation of a held top in our DFT code, with the learned potential PET-MAD choosing the steps (101 atoms): 93 s on 16 vCPUs (AMD EPYC).", "rev-vdW-DF2 force constants of an adsorbate by finite differences in our DFT code (101 atoms): 1,575 s on 16 vCPUs (Intel Xeon)."]}